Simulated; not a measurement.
{"formula": "FeSb2O4", "space_group": "P4_2/mbc", "property": "the phonon spectrum, its stability, and the vibrational entropy and zero-point energy", "method": {"name": "harmonic phonons, starting from the crystal as relaxed in r²SCAN+U (U = 2.5 eV on Fe)", "program": "dft", "settings": {"functional": "PBEsol"}, "run_in": "PBEsol", "as_run": ["The crystal was first relaxed again in that method, from 15.97 to 14.80 Å³ per atom. There it has lost its gap, so these are the phonons of another electronic state. Its largest moment there is 3.38 μB, where r²SCAN+U gave 3.47."], "by_quantity": ["highest phonon at Γ without LO–TO splitting: PBEsol, harmonic, on the crystal relaxed again in that"], "in_general": "Force constants come from frozen waves, after relaxing the crystal again if the functional is another, and the LO–TO splitting from Born charges. Anharmonicity is left out, so a structure that heat keeps stable can have imaginary modes. Soft modes depend strongly on the cell, and therefore on the functional. Nine in ten simple crystals' entropies lie within 6% of measured ones (76 tests; CRC Handbook; Robie and Hemingway, 1995). The DFT code gives the forces and Born charges. Our own scripts find the force constants and frequencies at the calculated wavevectors. phonopy interpolates between them, and the scripts sum over its modes."}, "notes": ["Dispersion: every mode's frequency in cm⁻¹ along three lines from Γ, in the reciprocal axes of the conventional cell, up to the wave that doubles the primitive cell. A point with * is interpolated."], "caution": "Some of these results are doubtful; see the notes after them.", "values": {"has_no_imaginary_phonon_by_PBEsol": false, "lowest_optical_phonon_at_Γ_(negative_if_imaginary)_by_PBEsol_in_cm⁻¹": -53, "highest_phonon_at_Γ_without_the_LO_shift_by_PBEsol_in_cm⁻¹": 618, "lowest_phonon_among_the_waves_that_double_the_cell_(negative_if_imaginary)_by_PBEsol_in_cm⁻¹": -7, "most_imaginary_phonon_(negative_or_0_if_there_is_none)_by_PBEsol_in_cm⁻¹": -53, "top_of_the_phonon_spectrum_by_PBEsol_in_cm⁻¹": 619, "mean_phonon_frequency_by_PBEsol_in_cm⁻¹": null, "ratio_of_the_lowest_phonon_gap's_upper_edge_to_its_lower_(1_if_there_is_no_gap)_by_PBEsol": null, "zero-point_energy_by_PBEsol_in_meV_per_atom": null, "vibrational_entropy_at_298_K_by_PBEsol_in_J/(K·mol_of_atoms)": null, "harmonic_heat_capacity_at_298_K_by_PBEsol_in_J/(K·mol_of_atoms)": null}, "structure": {"cell": {"a": 8.694, "c": 5.916}, "sites": [["Fe", "4d", 0, 0.5, 0.25], ["Sb", "8h", 0.1661, 0.1768, 0], ["O", "8g", 0.1793, 0.6793, 0.25], ["O", "8h", 0.1398, 0.3987, 0]], "relaxed_in": "r²SCAN+U (U = 2.5 eV on Fe)", "starting_structure": "a measured one from the Crystallography Open Database"}, "notes_on_the_results": {"notes": ["Harmonic phonons with PBEsol, by frozen waves at 6 distinct wavevectors, interpolated by phonopy from a superlattice that is at least 11 Å across. The crystal was first relaxed again in that method, from 15.97 to 14.80 Å³ per atom. There it has lost its gap, so these are the phonons of another electronic state. Its largest moment there is 3.38 μB, where r²SCAN+U gave 3.47. The electrons are smeared by 0.15 eV, which weakens any anomaly that comes from the Fermi surface. The imaginary modes weren't calculated again with more k-points, although too few can make one where the bands are steep.", "Structure in PBEsol: {\"group\": \"P4_2/mbc\", \"cell\": {\"a\": 8.402, \"c\": 5.869}, \"sites\": [[\"Fe\", \"4d\", 0, 0.5, 0.25], [\"Sb\", \"8h\", 0.1595, 0.1634, 0], [\"O\", \"8g\", 0.1738, 0.6738, 0.25], [\"O\", \"8h\", 0.1372, 0.3991, 0]]} Neighbours: Fe has 6 O (4 at 2.05 and 2 at 2.07 Å) [FeO₆ octahedron, angles 84 to 96°]. Sb has 4 O (1 at 1.99, 2 at 2.03 and 1 at 2.80 Å) [SbO₃ trigonal pyramid]. O1 has 2 Sb at 2.03 Å and 1 Fe at 2.07 Å. O2 has 2 Sb at 1.99 and 2.80 Å and 2 Fe at 2.05 Å. The shortest Fe–Fe distance is 2.93 Å, Fe–Sb 3.46 Å and Sb–Sb 3.61 Å.", "Stability: there are imaginary modes at 2 of the 6 wavevectors that were calculated. The lowest mode is 53i cm⁻¹ at Γ. It has 79% of its kinetic energy on Sb and 15% on O, and moves the atoms mostly perpendicular to c. So the crystal would distort at 0 K in this electronic state, which doesn't show that it would in its own.", "At Γ the optical modes are at 53i, 48 (×2), 53, 62, 63, 68 (×2), 76 (×2), 79, 89 (×2), 105, 110, 113, 116, 117 (×2), 122 (×2), 126, 134, 144, 149 (×2), 160, 166, 176, 179, 181 (×2), 185, 219 (×2), 223 (×2), 230, 236 (×2), 241, 250 (×2), 282, 300 (×2), 305, 309, 316 (×2), 322, 332, 351, 364, 379 (×2), 397, 402 (×2), 422, 439 (×2), 439, 455, 468, 504, 506 (×2), 506, 508, 510 (×2), 519 (×2), 546, 559, 593, 610 (×2), 615 and 618 cm⁻¹. No mode elsewhere is higher.", "On the zone's boundary, where a wave doubles the cell, the lowest mode at each point is 7i cm⁻¹ at M, 23 cm⁻¹ at X, 39 cm⁻¹ at R, 44 cm⁻¹ at Z and 46 cm⁻¹ at A.", "The following don't count as values, since they need every mode to be real. With every imaginary mode, which is 0.3% of all, taken as a real one of the same size, the sums over the zone give a mean frequency of 275 cm⁻¹, a zero-point energy of 51.2 meV per atom, and at 298 K an entropy of 27.1 and a heat capacity of 20.9 J/(K·mol of atoms). The lowest gap in the spectrum runs from 468 to 491 cm⁻¹.", "Along (ζ, 0, 0), ζ = 0: 53i, 0 (×3), 48 (×2), 53, 62, 63, 68 (×2), 76 (×2), 79, 89 (×2), 105, 110, 113, 116, 117 (×2), 122 (×2), 126, 134, 144, 149 (×2), 160, 166, 176, 179, 181 (×2), 185, 219 (×2), 223 (×2), 230, 236 (×2), 240, 250 (×2), 282, 300 (×2), 305, 309, 316 (×2), 322, 332, 351, 364, 379 (×2), 397, 402 (×2), 422, 439 (×3), 455, 468, 504, 506 (×2), 506, 508, 510 (×2), 519 (×2), 546, 559, 593, 610 (×2), 615, 618; ζ = 1/4*: 38i, 21, 25, 27, 47, 48, 50, 53, 59, 64, 78, 78, 78, 81, 84, 93, 105, 108, 108, 114, 115, 120, 122, 123, 128, 131, 142, 145, 155, 159, 160, 166, 179, 188, 191, 192, 211, 218, 218, 220, 230, 233, 239, 242, 251, 251, 288, 301, 301, 306, 308, 312, 312, 327, 332, 355, 358, 373, 383, 400, 403, 404, 427, 429, 437, 451, 451, 466, 501, 504, 505, 505, 506, 507, 514, 518, 521, 541, 565, 588, 611, 612, 615, 618; ζ = 1/2: 23 (×2), 38 (×2), 43 (×2), 53 (×2), 54 (×2), 78 (×2), 81 (×2), 94 (×2), 101 (×2), 108 (×2), 114 (×2), 125 (×2), 132 (×2), 142 (×2), 154 (×2), 157 (×2), 189 (×2), 194 (×2), 212 (×2), 217 (×2), 228 (×2), 243 (×2), 252 (×2), 301 (×2), 305 (×2), 307 (×2), 315 (×2), 347 (×2), 363 (×2), 393 (×2), 405 (×2), 431 (×2), 440 (×2), 461 (×2), 500 (×2), 504 (×2), 506 (×2), 516 (×2), 530 (×2), 577 (×2), 613 (×2), 616 (×2).", "Along (ζ, ζ, 0), ζ = 0: as above; ζ = 1/4*: 27i, 5, 28, 40, 42, 46, 48, 51, 56, 57, 77, 82, 83, 84, 85, 88, 102, 104, 105, 111, 112, 117, 124, 126, 133, 137, 148, 151, 153, 155, 161, 172, 180, 181, 189, 195, 207, 208, 217, 220, 231, 239, 241, 243, 251, 252, 291, 294, 304, 306, 308, 313, 313, 322, 337, 355, 358, 374, 380, 398, 405, 409, 428, 430, 438, 448, 454, 464, 499, 501, 502, 503, 507, 507, 516, 521, 521, 537, 568, 584, 612, 613, 616, 618; ζ = 1/2: 7i (×2), 25 (×2), 41 (×2), 43 (×2), 51 (×2), 79 (×2), 88 (×2), 88 (×2), 95 (×2), 107 (×2), 110 (×2), 129 (×2), 147 (×2), 162 (×2), 165 (×2), 171 (×2), 178 (×2), 179 (×2), 186 (×2), 219 (×2), 243 (×2), 244 (×2), 253 (×2), 286 (×2), 308 (×2), 309 (×2), 314 (×2), 346 (×2), 372 (×2), 380 (×2), 415 (×2), 437 (×2), 438 (×2), 459 (×2), 496 (×2), 500 (×2), 508 (×2), 523 (×2), 524 (×2), 575 (×2), 613 (×2), 619 (×2).", "Along (0, 0, ζ), ζ = 0: as above; ζ = 1/4*: 23 (×2), 24, 44, 50, 56 (×2), 61 (×2), 65, 69, 71 (×2), 95, 101, 101 (×2), 109, 112 (×2), 114, 130, 131, 137 (×2), 138, 146, 148 (×2), 160, 168, 173, 186 (×2), 188, 191, 208 (×2), 218, 222 (×2), 235, 246 (×2), 268 (×2), 283, 301 (×2), 315, 315, 315 (×2), 329, 337, 344, 359, 363 (×2), 391, 408 (×2), 424, 436, 439 (×2), 453, 463, 495 (×2), 512, 515 (×2), 518, 519, 533 (×2), 550, 559, 599, 601, 605 (×2), 618; ζ = 1/2: 44 (×2), 48 (×2), 51 (×2), 59 (×2), 68 (×2), 77 (×2), 78 (×2), 90 (×2), 109 (×2), 110 (×2), 133 (×2), 134 (×2), 142 (×2), 160 (×2), 175 (×2), 177 (×2), 182 (×2), 190 (×2), 192 (×2), 215 (×2), 225 (×2), 247 (×2), 297 (×2), 298 (×2), 300 (×2), 322 (×2), 329 (×2), 340 (×2), 348 (×2), 368 (×2), 411 (×2), 429 (×2), 438 (×2), 456 (×2), 492 (×2), 513 (×2), 521 (×2), 551 (×2), 556 (×2), 561 (×2), 596 (×2), 614 (×2)."], "on_the_method": {"caveats": ["The imaginary modes weren't calculated again with more k-points, although too few can make one where the bands are steep.", "Stability: there are imaginary modes at 2 of the 6 wavevectors that were calculated.", "The following don't count as values, since they need every mode to be real. With every imaginary mode, which is 0.3% of all, taken as a real one of the same size, the sums over the zone give a mean frequency of 275 cm⁻¹, a zero-point energy of 51.2 meV per atom, and at 298 K an entropy of 27.1 and a heat capacity of 20.9 J/(K·mol of atoms)."]}}, "run_times": {"this_calculation": ["PBEsol single point (28 atoms, 24 k-points, spin-polarised): 46 s on 4 vCPUs (AMD EPYC).", "PBEsol single point, 16 runs (28 atoms, spin-polarised): from 76 s (250 k-points) to 21 min (360 k-points) on 16 vCPUs, summing to 3.0 h.", "PBEsol single point, 43 runs (56 atoms, 180 k-points, spin-polarised): 17 to 65 min each on 32 vCPUs, summing to 24 h.", "PBEsol relaxation (28 atoms, 90 k-points, spin-polarised, 7 steps): 5.1 min on 16 vCPUs (Intel Xeon).", "phonopy, phonon spectrum and thermal properties from given force constants (28 atoms): 3 s on 4 vCPUs (Intel Xeon).", "phonopy, phonon dispersion from given force constants (28 atoms): 2 s on 4 vCPUs (Intel Xeon).", "Together these used 812 vCPU-hours."]}}